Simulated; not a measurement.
{"formula": "Os", "space_group": "P6_3/mmc", "property": "phonon-limited electrical resistivity", "method": {"name": "Harmonic phonons and their coupling to the electrons by linear response in PBEsol, with spin–orbit coupling, and then the Boltzmann equation, whose result our own script scales to the converged plasma energy", "program": "dft", "known_error": "In our tests on 16 heavy metals it gave 0.6 to 1.3 times the measured resistivities, and typically 0.85 times."}, "notes": ["The mesh of phonons stands for a supercell 13 Å wide. The electrons' smearing of 0.4 eV, with which the phonons were calculated, can hide a weak charge-density wave. For the sums over the Fermi surface, the phonons and their coupling were interpolated onto a much denser mesh.", "The resistivity that is given without an axis is the inverse of the conductivity's mean over directions, the mean free path is a mean too, and the plasma energy a root mean square.", "In our tests on 19 superconductors, which were without spin–orbit coupling, λ in PBEsol missed the value inferred from experiment by a factor of 1.4 on average.", "It's in PBEsol since we don't run r²SCAN's linear response with spin–orbit coupling."], "caution": "Some of these results are doubtful; see the notes after them.", "values": {"resistivity_300K_microohm_cm": 7.7, "resistivity_by_axis_300K_microohm_cm": {"a": 9.0, "c": 6.0}, "resistivity_rise_300K_percent_per_K": 0.37, "resistivity_77K_microohm_cm": 1.0, "resistivity_of_8nm_wire_along_best_of_three_axes_300K_microohm_cm": 8.8, "current_weighted_mean_free_path_300K_nm": 7.9, "drude_lifetime_300K_fs": 9.7, "electronic_thermal_conductivity_by_wiedemann_franz_300K_W_per_m_K": 95, "plasma_energy_eV": 8.1, "plasma_energy_by_axis_eV": {"a": 7.6, "c": 9.0}, "root_mean_square_fermi_speed_1e6_m_per_s": 0.76, "states_of_both_spins_at_fermi_level_per_eV_per_atom": 0.6, "electron_phonon_coupling_lambda": 0.4, "transport_electron_phonon_coupling": 0.45, "phonon_energy_below_which_half_of_the_transport_coupling_lies_meV": 20, "phonon_energy_below_which_half_of_the_resistivity_at_77K_lies_meV": 19}, "measured": ["The measured resistivity is 8.1 μΩ cm, at 273 K (quoted by Wikipedia).", "A measured resistivity includes scattering by defects, and in a magnet by spins.", "Measured: electron–phonon coupling constant 0.39 (empirical, from tunnelling, Tc and specific heat).", "Measured: electron–phonon coupling constant 0.4.", "Measured: resistivity 9.5 μΩ cm (hcp, 273 K).", "Measured: resistivity 9.66 μΩ cm (hcp, 298 K).", "Measured: resistivity 9.09 μΩ cm (273 K, electrical conductivity).", "Measured: resistivity 9.5 μΩ cm (hexagonal close packed, 293 K).", "Measured: resistivity 9.09 μΩ cm (hcp, 295 K)."], "structure": {"cell": {"a": 2.738, "c": 4.316}, "sites": [["Os", "2c", "1/3", "2/3", 0.25]], "relaxed_in": "r²SCAN", "starting_structure": "a measured one from the Crystallography Open Database"}, "ground_state": {"method": "r²SCAN", "program": "dft", "energy_above_hull_meV_per_atom": 0, "magnetic_order": "none"}, "notes_on_the_results": {"notes": ["The values aren't for the structure given, but for the one to which it relaxes again in PBEsol without spin–orbit coupling, where its volume is 0.9% smaller.", "In μΩ cm, the resistivity is 1207 times the transport coupling, λ_tr, over the square of the plasma energy in eV, times 0.95 for how fully 300 K excites the phonons, and times 0.98 for the rest: the current favours the states that scatter least, and the bands change within kT of the Fermi level. The rise with temperature and the value at 77 K are by Ziman's formula, which at 77 K lay 10 to 80% above the full Boltzmann equation in our tests.", "The wire is a square one along c, the best of three directions at right angles, whose walls scatter every electron diffusely. Wires in other directions may differ: in our two tests on cubic metals, they gave up to 7% more in NiAl, and about twice as much in ReO₃.", "The mean free path isn't scaled to the converged plasma energy, and its convergence with the mesh for the Fermi surface wasn't checked. With an eighth of the points on the mesh for the Fermi surface, the resistivity comes out within 1%, and the wire's differs by 1%. The full mesh's density of states is within 3% of the converged one. The phonons' own mesh wasn't refined. The phonons were calculated directly at none of the wavevectors that would double the primitive cell, so an instability there could be missed."]}, "run_times": {"this_property": ["PBEsol single point (2 atoms, 486 k-points): 3 s on 4 vCPUs (AMD EPYC).", "PBEsol relaxation, 2 runs (2 atoms): 5 s (3,888 k-points, 5 steps) and 7 s (9,216 k-points, 4 steps) on 4 vCPUs (AMD EPYC).", "PBEsol+SOC DFPT electron–phonon coupling with its ground state, Boltzmann resistivity and Eliashberg equations (2 atoms, 2,025 k-points, 75-point q-mesh, 38,400-point fine k- and q-mesh): 8.4 min on 60 vCPUs (Intel Xeon).", "Together these used 8.5 vCPU-hours."]}}